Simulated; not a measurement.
{"material": "TiN(001) on NiGe(111) (MnP structure)", "family": "metal films on silicides and a germanide", "design": {"metal": "TiN(001)", "substrate": "NiGe(111)"}, "interface": "TiN(001) on NiGe(111) (MnP structure)", "metal_structure": "rock salt", "model": "A clean film on a clean face, at 0 K. It is strained to a common cell with at least six of its atoms to a layer, and never to a smaller one or a multiple of that, even where the two lattices match, so it usually meets the face at many different sites. The work of adhesion is the work to part them, or twice the metal's surface energy if that is less. The contact angle follows from it by the Young–Dupré equation.", "method": "r²SCAN+rVV10 with PAW at 450 eV, in the DFT code. The learned potential PET-MAD searched for the face's reconstruction and the film's placing, and DFT relaxed the lowest that it found, with the ceramic's lower half held and the film's outer layers rigid. There is no dipole correction. Each material's crystal and surface energy, and an insulator's band edges, were calculated once beforehand, and aren't among this design's timed runs.", "check_against_measurements": {"summary": "No measurement of wetting was found for these crystals, so the values are unchecked. On insulating oxides and halides, the same method's changes were 0.73 J/m² off, against 0.84 for predicting none.", "properties": {}}, "warnings": ["The film is perfectly ordered, and none of its elements is let gather at a face. Its contact angle is only formal."], "work_of_adhesion_J_per_m2": 1.42, "work_to_part_J_per_m2": 1.42, "work_to_part_before_sides_relax_J_per_m2": 2.11, "work_to_part_by_PET_MAD_J_per_m2": 0.76, "given_back_as_sides_relax_J_per_m2": {"film": 0.39, "ceramic": 0.3}, "contact_angle_degrees": 102, "metal_surface_energy_J_per_m2": 1.78, "ceramic_surface_energy_mean_of_both_faces_J_per_m2": 1.65, "first_layer_above_highest_ceramic_atom_angstrom": 1.95, "first_layer_to_nearest_ceramic_atom": {"N–Ge": {"least_angstrom": 2.0, "mean_angstrom": 3.0, "film_atoms": 9, "film_atoms_near_the_least": 1, "near_means_within_angstrom": 0.35}, "N–Ni": {"least_angstrom": 1.94, "mean_angstrom": 3.37, "film_atoms": 9, "film_atoms_near_the_least": 1, "near_means_within_angstrom": 0.35}, "Ti–Ge": {"least_angstrom": 2.53, "mean_angstrom": 2.93, "film_atoms": 9, "film_atoms_near_the_least": 6, "near_means_within_angstrom": 0.35}, "Ti–Ni": {"least_angstrom": 2.82, "mean_angstrom": 3.31, "film_atoms": 9, "film_atoms_near_the_least": 5, "near_means_within_angstrom": 0.35}}, "in_the_top_angstrom_of_a_cell_of_the_bare_face": "3 Ge", "area_angstrom2": 81.6, "film_principal_strains": [0.0301, -0.0139], "angle_as_laid_between_film_shortest_in_plane_bond_and_face_shortest_repeat_degrees": 0.0, "k_mesh": [4, 2, 1], "crystals": ["NiGe is indexed in Pnma, with a = 5.301 Å, b = 3.433 Å, c = 5.782 Å, as DFT relaxed it. It started from the Crystallography Open Database's entry 9008935, which PET-MAD relaxed first."], "structure_relaxed_by_PET_MAD": {"cell_angstrom": [[-1.866, 6.46, 0.0], [-10.765, -6.46, 0.0], [0.0, 0.0, 28.72]], "elements": ["Ge", "Ge", "Ni", "Ni", "Ge", "Ge", "Ge", "Ge", "Ni", "Ni", "Ge", "Ge", "Ni", "Ni", "Ni", "Ni", "Ge", "Ge", "Ni", "Ni", "Ge", "Ge", "Ge", "Ge", "Ni", "Ni", "Ge", "Ge", "Ni", "Ni", "Ni", "Ni", "Ge", "Ge", "Ni", "Ni", "Ge", "Ge", "Ge", "Ge", "Ni", "Ni", "Ge", "Ge", "Ni", "Ni", "Ni", "Ni", "Ge", "Ge", "Ni", "Ni", "Ge", "Ge", "Ge", "Ge", "Ni", "Ni", "Ge", "Ge", "Ni", "Ni", "Ni", "Ni", "Ti", "Ti", "Ti", "Ti", "Ti", "Ti", "Ti", "Ti", "Ti", "N", "N", "N", "N", "N", "N", "N", "N", "N", "Ti", "Ti", "Ti", "Ti", "Ti", "Ti", "Ti", "Ti", "Ti", "N", "N", "N", "N", "N", "N", "N", "N", "N", "Ti", "Ti", "Ti", "Ti", "Ti", "Ti", "Ti", "Ti", "Ti", "N", "N", "N", "N", "N", "N", "N", "N", "N", "Ti", "Ti", "Ti", "Ti", "Ti", "Ti", "Ti", "Ti", "Ti", "N", "N", "N", "N", "N", "N", "N", "N", "N"], "positions_angstrom": [[-5.816, 2.986, 5.5], [-10.265, -3.475, 5.5], [-5.622, -1.825, 5.874], [-11.937, -1.825, 5.874], [-4.12, -0.046, 5.765], [-10.436, -0.046, 5.765], [-3.363, 5.435, 5.924], [-7.812, -1.025, 5.924], [-6.379, 0.759, 6.163], [-10.828, -5.702, 6.163], [-1.985, 2.28, 6.201], [-8.301, 2.28, 6.201], [-4.21, 1.978, 6.999], [-8.659, -4.482, 6.999], [-3.294, -1.88, 7.229], [-9.61, -1.88, 7.229], [-5.588, -2.216, 8.124], [-11.903, -2.216, 8.124], [-1.098, -0.646, 8.326], [-7.413, -0.646, 8.326], [-5.98, 1.18, 8.425], [-10.429, -5.28, 8.425], [-3.387, 0.144, 8.519], [-9.702, 0.144, 8.519], [-1.968, 1.981, 8.674], [-8.284, 1.981, 8.674], [-3.775, 3.539, 8.74], [-8.224, -2.922, 8.74], [-6.042, 3.192, 9.642], [-10.491, -3.268, 9.642], [-5.157, -0.655, 9.914], [-11.472, -0.655, 9.914], [-2.986, 5.549, 10.701], [-7.373, -0.955, 10.676], [-3.013, 0.562, 10.888], [-9.286, 0.525, 10.934], [-1.572, 2.42, 10.99], [-7.857, 2.403, 10.942], [-5.166, 1.399, 11.414], [-9.733, -5.129, 11.22], [-3.821, 3.289, 11.039], [-8.321, -3.284, 11.022], [-3.693, -1.716, 11.534], [-10.172, -1.788, 11.468], [-1.65, 4.407, 12.212], [-5.876, -2.059, 12.19], [-0.97, 0.661, 12.487], [-7.14, 0.708, 12.482], [-3.142, 0.156, 13.691], [-9.569, 0.253, 13.468], [-5.2, 1.21, 13.921], [-9.664, -4.807, 13.54], [-4.284, 3.131, 14.792], [-8.585, -2.987, 14.542], [-6.991, 2.794, 13.891], [-0.97, 2.67, 14.156], [-4.18, -1.618, 14.936], [-10.485, -1.861, 13.821], [-6.404, -0.838, 14.216], [-12.415, -0.528, 14.178], [-3.734, 4.824, 13.357], [-8.212, -1.522, 12.832], [-2.969, 2.315, 13.062], [-7.225, -4.061, 13.031], [-5.944, 7.105, 16.878], [-3.838, 5.066, 16.877], [-3.672, 9.254, 16.911], [-8.146, 4.984, 16.878], [-6.17, 2.764, 16.863], [-10.29, 2.767, 17.002], [-10.142, 7.109, 17.004], [-12.445, 0.665, 16.866], [-12.3, 4.965, 16.908], [-3.805, 7.125, 16.849], [-1.778, 4.938, 16.918], [-12.373, 2.796, 16.962], [-6.012, 4.992, 16.879], [-5.812, 9.285, 16.808], [-8.207, 2.79, 16.906], [-8.054, 7.138, 16.927], [-10.352, 0.658, 16.907], [-10.214, 5.007, 16.961], [-5.844, 9.284, 18.965], [-3.819, 7.117, 18.974], [-1.794, 4.962, 18.995], [-8.007, 7.126, 19.009], [-6.0, 4.97, 18.978], [-10.206, 4.955, 19.024], [-8.169, 2.84, 19.009], [-12.402, 2.801, 19.018], [-10.389, 0.649, 19.019], [-5.916, 7.127, 18.945], [-3.896, 4.968, 18.941], [-3.739, 9.267, 18.968], [-8.1, 4.977, 18.973], [-6.071, 2.823, 18.952], [-10.285, 2.813, 19.025], [-10.13, 7.123, 18.994], [-12.479, 0.647, 18.956], [-12.316, 4.96, 18.968], [-5.918, 7.123, 21.107], [-3.893, 4.97, 21.107], [-3.734, 9.277, 21.107], [-8.103, 4.97, 21.107], [-6.078, 2.816, 21.107], [-10.288, 2.816, 21.107], [-10.129, 7.123, 21.107], [-12.473, 0.663, 21.107], [-12.314, 4.97, 21.107], [-3.813, 7.123, 21.107], [-1.788, 4.97, 21.107], [-12.393, 2.816, 21.107], [-5.998, 4.97, 21.107], [-5.839, 9.277, 21.107], [-8.183, 2.816, 21.107], [-8.024, 7.123, 21.107], [-10.368, 0.663, 21.107], [-10.208, 4.97, 21.107], [-5.839, 9.277, 23.22], [-3.813, 7.123, 23.22], [-1.788, 4.97, 23.22], [-8.024, 7.123, 23.22], [-5.998, 4.97, 23.22], [-10.208, 4.97, 23.22], [-8.183, 2.816, 23.22], [-12.393, 2.816, 23.22], [-10.368, 0.663, 23.22], [-5.918, 7.123, 23.22], [-3.893, 4.97, 23.22], [-3.734, 9.277, 23.22], [-8.103, 4.97, 23.22], [-6.078, 2.816, 23.22], [-10.288, 2.816, 23.22], [-10.129, 7.123, 23.22], [-12.473, 0.663, 23.22], [-12.314, 4.97, 23.22]]}, "structure_relaxed_by_DFT": {"cell_angstrom": [[-1.866, 6.46, 0.0], [-10.765, -6.46, 0.0], [0.0, 0.0, 28.72]], "elements": ["Ge", "Ge", "Ni", "Ni", "Ge", "Ge", "Ge", "Ge", "Ni", "Ni", "Ge", "Ge", "Ni", "Ni", "Ni", "Ni", "Ge", "Ge", "Ni", "Ni", "Ge", "Ge", "Ge", "Ge", "Ni", "Ni", "Ge", "Ge", "Ni", "Ni", "Ni", "Ni", "Ge", "Ge", "Ni", "Ni", "Ge", "Ge", "Ge", "Ge", "Ni", "Ni", "Ge", "Ge", "Ni", "Ni", "Ni", "Ni", "Ge", "Ge", "Ni", "Ni", "Ge", "Ge", "Ge", "Ge", "Ni", "Ni", "Ge", "Ge", "Ni", "Ni", "Ni", "Ni", "Ti", "Ti", "Ti", "Ti", "Ti", "Ti", "Ti", "Ti", "Ti", "N", "N", "N", "N", "N", "N", "N", "N", "N", "Ti", "Ti", "Ti", "Ti", "Ti", "Ti", "Ti", "Ti", "Ti", "N", "N", "N", "N", "N", "N", "N", "N", "N", "Ti", "Ti", "Ti", "Ti", "Ti", "Ti", "Ti", "Ti", "Ti", "N", "N", "N", "N", "N", "N", "N", "N", "N", "Ti", "Ti", "Ti", "Ti", "Ti", "Ti", "Ti", "Ti", "Ti", "N", "N", "N", "N", "N", "N", "N", "N", "N"], "positions_angstrom": [[-5.816, 2.986, 5.5], [-10.265, -3.475, 5.5], [-5.622, -1.825, 5.874], [-11.937, -1.825, 5.874], [-4.12, -0.046, 5.765], [-10.436, -0.046, 5.765], [-3.363, 5.435, 5.924], [-7.812, -1.025, 5.924], [-6.379, 0.759, 6.163], [-10.828, -5.702, 6.163], [-1.985, 2.28, 6.201], [-8.301, 2.28, 6.201], [-4.21, 1.978, 6.999], [-8.659, -4.482, 6.999], [-3.294, -1.88, 7.229], [-9.61, -1.88, 7.229], [-5.588, -2.216, 8.124], [-11.903, -2.216, 8.124], [-1.098, -0.646, 8.326], [-7.413, -0.646, 8.326], [-5.98, 1.18, 8.425], [-10.429, -5.28, 8.425], [-3.387, 0.144, 8.519], [-9.702, 0.144, 8.519], [-1.968, 1.981, 8.674], [-8.284, 1.981, 8.674], [-3.775, 3.539, 8.74], [-8.224, -2.922, 8.74], [-6.042, 3.192, 9.642], [-10.491, -3.268, 9.642], [-5.157, -0.655, 9.914], [-11.472, -0.655, 9.914], [-3.006, 5.563, 10.707], [-7.357, -0.936, 10.671], [-3.031, 0.57, 10.929], [-9.279, 0.512, 10.973], [-1.564, 2.427, 11.001], [-7.865, 2.397, 10.94], [-5.188, 1.422, 11.386], [-9.731, -5.117, 11.243], [-3.817, 3.299, 11.041], [-8.308, -3.292, 11.018], [-3.692, -1.706, 11.524], [-10.171, -1.794, 11.473], [-1.655, 4.418, 12.192], [-5.877, -2.096, 12.174], [-0.952, 0.673, 12.484], [-7.116, 0.78, 12.516], [-3.111, 0.126, 13.562], [-9.569, 0.293, 13.532], [-5.14, 1.158, 13.988], [-9.65, -4.744, 13.575], [-4.248, 3.102, 14.774], [-8.553, -2.86, 14.49], [-6.989, 2.741, 13.943], [-0.961, 2.72, 14.081], [-4.195, -1.604, 14.851], [-10.492, -1.82, 13.848], [-6.429, -0.849, 14.186], [-12.372, -0.451, 14.193], [-3.639, 4.82, 13.476], [-8.234, -1.428, 12.755], [-2.955, 2.31, 13.053], [-7.231, -4.04, 13.052], [-5.958, 7.09, 16.755], [-3.849, 5.063, 16.746], [-3.662, 9.238, 16.792], [-8.148, 4.974, 16.746], [-6.179, 2.742, 16.752], [-10.291, 2.747, 16.872], [-10.153, 7.082, 16.876], [-12.443, 0.645, 16.746], [-12.318, 4.959, 16.755], [-3.814, 7.118, 16.754], [-1.786, 4.906, 16.854], [-12.377, 2.776, 16.871], [-6.02, 4.977, 16.783], [-5.825, 9.277, 16.736], [-8.219, 2.777, 16.83], [-8.057, 7.109, 16.846], [-10.36, 0.634, 16.809], [-10.239, 4.99, 16.9], [-5.856, 9.279, 18.834], [-3.821, 7.109, 18.874], [-1.794, 4.952, 18.884], [-8.018, 7.096, 18.899], [-6.009, 4.95, 18.854], [-10.219, 4.929, 18.903], [-8.173, 2.823, 18.911], [-12.41, 2.799, 18.903], [-10.394, 0.628, 18.916], [-5.925, 7.115, 18.833], [-3.902, 4.96, 18.832], [-3.743, 9.256, 18.862], [-8.111, 4.96, 18.871], [-6.087, 2.801, 18.852], [-10.295, 2.795, 18.91], [-10.141, 7.101, 18.874], [-12.484, 0.638, 18.857], [-12.323, 4.946, 18.854], [-5.927, 7.108, 21.004], [-3.901, 4.954, 21.004], [-3.742, 9.261, 21.004], [-8.111, 4.954, 21.004], [-6.086, 2.801, 21.004], [-10.296, 2.801, 21.004], [-10.137, 7.108, 21.004], [-12.481, 0.647, 21.004], [-12.322, 4.954, 21.004], [-3.822, 7.108, 21.004], [-1.796, 4.954, 21.004], [-12.402, 2.801, 21.004], [-6.006, 4.954, 21.004], [-5.847, 9.261, 21.004], [-8.191, 2.801, 21.004], [-8.032, 7.108, 21.004], [-10.376, 0.647, 21.004], [-10.217, 4.954, 21.004], [-5.847, 9.261, 23.116], [-3.822, 7.107, 23.116], [-1.796, 4.954, 23.116], [-8.032, 7.107, 23.116], [-6.006, 4.954, 23.116], [-10.217, 4.954, 23.116], [-8.191, 2.801, 23.116], [-12.402, 2.801, 23.116], [-10.376, 0.647, 23.116], [-5.927, 7.108, 23.116], [-3.901, 4.954, 23.116], [-3.742, 9.261, 23.116], [-8.111, 4.954, 23.116], [-6.086, 2.801, 23.116], [-10.296, 2.801, 23.116], [-10.137, 7.108, 23.116], [-12.481, 0.647, 23.116], [-12.322, 4.954, 23.116]]}, "run_times": ["search of a film's placings with PET-MAD (136 atoms): 120 s on 16 vCPUs (AMD EPYC).", "r²SCAN+rVV10 relaxation of a slab, 5 runs (64 to 136 atoms): 76 to 612 s each on 16 vCPUs (AMD EPYC)."]}